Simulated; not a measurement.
{"formula": "CaBiIrO6", "space_group": "P-31c", "property": "magnetic ground state among collinear orders", "method": {"name": "r²SCAN", "program": "The DFT code, and the DFT code for spin–orbit coupling, in r²SCAN's locally collinear form", "known_error": "On oxides and halides that come out as metals without a U in our tests, it told rightly whether a magnet has a net moment or is an antiferromagnet in 25 of 44, and gave moments to 32 of 38 that have no magnetic order. Its competing phases and elements may have used one too. Put on one zero, their energies agreed within 0.13 meV per atom in nine of ten, but about one magnetic run in fifty ended in another state."}, "notes": ["The moments are spins alone, and a site's is that within a sphere whose radius is about 0.4 of its atom's shortest bond. That holds only a third to three quarters of a 4d or 5d ion's spin.", "The values with spin–orbit coupling rest on a further run, with no atom moved and the spins started along c. All the others leave it out.", "Without a U, r²SCAN can turn an insulating oxide or halide with moments into a metal.", "The magnetic orders were compared without spin–orbit coupling, which is strong on Ir, and can change which is lowest.", "r²SCAN can give a metal moments that are too large, or that the real one lacks, and can choose the wrong order."], "caution": "Some of these results are doubtful; see the notes after them.", "structure": {"cell": {"a": 5.536, "c": 8.996}, "sites": [["Ca", "2c", "1/3", "2/3", 0.25], ["Bi", "2b", 0, 0, 0], ["Ir", "2d", "2/3", "1/3", 0.25], ["O", "12i", 0.0494, 0.3801, 0.6293]], "relaxed_in": "r²SCAN", "starting_structure": "a calculated one from the Alexandria database"}, "values": {"magnetic_order": "antiferromagnetic", "kind_of_order_is_decided_in_this_method": true, "net_moment_μB_per_formula_unit": 0.0, "site_moments_μB": {"Ir": [0.75, -0.75], "O": [0.13, -0.13, 0.09, -0.09]}, "with_spin_orbit": {"sizes_of_spin_moments_μB": {"Ir": 0.63}}, "without_it_on_the_same_k_points": {"sizes_of_spin_moments_μB": {"Ir": 0.76}}, "list_of_orders": [{"order": "the ground state's order (spins opposed in 2/3 of the Ir–Ir pairs at 5.53 Å)", "energy_meV_per_magnetic_atom": -18.4}, {"order": "spins opposed in 7/12 of the Ir–Ir pairs at 5.53 Å", "energy_meV_per_magnetic_atom": -8.6}, {"order": "spins opposed in half of the Ir–Ir pairs at 5.53 Å", "energy_meV_per_magnetic_atom": -8.4}, {"order": "spins opposed in 1/4 of the Ir–Ir pairs at 5.53 Å", "energy_meV_per_magnetic_atom": -4.5}, {"order": "parallel spins", "energy_meV_per_magnetic_atom": 0}]}, "ground_state": {"method": "r²SCAN", "program": "The DFT code, and the DFT code for spin–orbit coupling, in r²SCAN's locally collinear form", "energy_above_hull_meV_per_atom": 101}, "notes_on_the_results": {"notes": ["By their coarse meshes of k-points, the list's energies can be several meV off.", "Spins are opposed in 2/3 of the Ir–Ir pairs at 5.52 Å and in 2/3 at 5.54 Å. The spins form alternating (110) layers, 2.8 Å apart.", "This is the lowest state found from nine collinear starts. The list's distances and energies, per Ir, are from rougher runs with fewer k-points, on the structure relaxed from parallel spins. With the two compared states relaxed and with the full k-points, this state lies 19.0 meV per Ir below parallel spins. The list leaves out further states, from +1.2 up.", "In its magnetic order, a distortion shifts atoms by up to 0.01 Å, which is averaged out in the structure that is given.", "The run with the coupling was started afresh, and also from larger moments. The starts ended within 0.1 meV per atom of each other, and the first is given.", "With spin–orbit coupling, Ir's spin density can point many ways within each atom, and r²SCAN has no unique form for that. The run with it takes the locally collinear form, which follows the spin's direction at each point. The gap and Ir's spin can depend strongly on that choice, and on the code. The projected form, which is the DFT code's default and takes only the spin along one axis, tends to give narrower gaps, and the multicollinear form wider ones. None is known to be the most accurate.", "The integral of the spin density's size, whatever its direction, is 1.68 μB per formula unit with the coupling and 1.98 without it."]}}